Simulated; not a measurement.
{"formula": "Sr3Te2S", "space_group": "P-3m1", "property": "lattice thermal conductivity", "of": {"temperature_K": 300}, "method": {"name": "the phonons' Boltzmann equation with three-phonon, four-phonon and isotope scattering, and wave-like tunnelling between branches, on forces from r²SCAN+rVV10", "program": "The DFT code, phono3py 4.13 and FourPhonon 1.3, with our own scripts for the force constants", "known_error": "In our test of r²SCAN near 300 K on 44 crystals that are bonded in three dimensions, it lay typically 13% above single crystals' measured values and 50% above polycrystals', and one in ten was off by a factor of 2."}, "notes": ["Te and S are ordered here on sites with like surroundings, over which a real sample may mix them at random. The conductivity is the ordered model's. Scattering by disorder is left out, so the disordered alloy's may be several times lower, above all where it mixes unlike masses.", "The conductivity is a mean over directions, for the perfect lattice as it is at 0 K, whether or not that survives to this temperature.", "The force constants were fitted to the forces in 124 randomly displaced supercells, with Born charges found by perturbation theory with r²SCAN.", "The strongest bonds set the cubic forces' share, which says little of a loosely held atom.", "The carriers' medians are weighted by the heat that each mode carries, and that of the free path needn't be the product of the other two. These medians follow whichever modes still carry the heat, so more scattering can raise them.", "Branches are counted from the lowest at each wavevector.", "The phonons' mesh has 2,023 wavevectors, and a listed mode's share of the heat is that of all its equivalent wavevectors together. The modes nearest Γ also stand for the longer waves that the mesh misses, so their shares, and those of the lowest frequencies, depend on the mesh.", "Tunnelling between branches is in the conductivity, and is left out of the shares of the heat and of the medians.", "An element's sites are numbered in the order in which the structure lists them.", "Wavevectors q are in the reciprocal axes of the conventional cell.", "The values leave out spin–orbit coupling.", "The remaining notes are on the crystal's structure and ground state.", "The gap in r²SCAN+rVV10 is typically 20 to 30% too narrow, by our tests.", "With spin–orbit coupling a gap in r²SCAN+rVV10 is usually too narrow, so it needn't be nearer the real one than the gap without."], "values": {"conductivity_W_per_m_K": 4.0, "conductivity_by_axis_W_per_m_K": {"a": 3.8, "b": 3.8, "c": 4.5}, "isotopically_pure_conductivity_W_per_m_K": 4.1, "conductivity_in_100_nm_grains_W_per_m_K": 2.9, "conductivity_by_axis_within_one_100_nm_grain_W_per_m_K": {"a": 2.8, "b": 2.8, "c": 3.0}, "frequency_below_which_heat_is_carried_in_100_nm_grains_cm-1": {"50%": 62, "90%": 114}, "percent_of_heat_by_the_lowest_three_branches_in_100_nm_grains": 53, "lattice_thermal_diffusivity_mm2_per_s": 3.4, "isochoric_heat_capacity_MJ_per_m3_K": 1.2, "heat_carriers": {"median_free_path_nm": 23, "median_speed_km_per_s": 1.8, "median_lifetime_ps": 12, "percent_of_heat_capacity_that_carries_half_the_heat": 3.8}, "frequency_below_which_heat_is_carried_cm-1": {"50%": 53, "90%": 107}, "percent_of_heat_by_frequency_cm-1": {"0 to 20": 13, "20 to 40": 22, "40 to 60": 24, "60 to 80": 19, "80 to 100": 9, "100 to 120": 7, "120 to 140": 3, "over 140": 3}, "percent_of_heat_by_branch": {"1": 24, "2": 20, "3": 19, "4": 7, "5": 8, "6": 6, "7 to 18": 15}, "modes_that_carry_the_most_heat": [{"branch": 1, "at": "q = (1/17, 0, 1/7)", "equivalent_wavevectors": 6, "frequency_cm-1": 13, "speed_km_per_s": 2.0, "lifetime_ps": 270, "percent_of_heat": 2.6}, {"branch": 3, "at": "q = (0, 0, 1/7)", "equivalent_wavevectors": 2, "frequency_cm-1": 16, "speed_km_per_s": 3.8, "lifetime_ps": 190, "percent_of_heat": 2.4}, {"branch": 2, "at": "q = (1/17, 0, 1/7)", "equivalent_wavevectors": 6, "frequency_cm-1": 13, "speed_km_per_s": 2.0, "lifetime_ps": 240, "percent_of_heat": 2.4}, {"branch": 1, "at": "q = (1/17, 1/17, 0)", "equivalent_wavevectors": 6, "frequency_cm-1": 18, "speed_km_per_s": 2.0, "lifetime_ps": 160, "percent_of_heat": 1.4}, {"branch": 3, "at": "q = (1/17, 0, 0)", "equivalent_wavevectors": 6, "frequency_cm-1": 20, "speed_km_per_s": 4.2, "lifetime_ps": 27, "percent_of_heat": 1.4}, {"branch": 3, "at": "q = (0, 1/17, 1/7)", "equivalent_wavevectors": 6, "frequency_cm-1": 26, "speed_km_per_s": 3.9, "lifetime_ps": 35, "percent_of_heat": 1.3}, {"branch": 1, "at": "q = (0, 1/17, 2/7)", "equivalent_wavevectors": 6, "frequency_cm-1": 20, "speed_km_per_s": 2.1, "lifetime_ps": 140, "percent_of_heat": 1.2}, {"branch": 1, "at": "q = (1/17, 1/17, 3/7)", "equivalent_wavevectors": 12, "frequency_cm-1": 30, "speed_km_per_s": 2.0, "lifetime_ps": 72, "percent_of_heat": 1.0}], "heat_capacity_weighted_anharmonic_linewidth_percent_of_frequency": 1.3, "cubic_forces_at_classical_thermal_displacements_percent_of_harmonic": 20, "four_phonon_percent_of_heat_carrying_phonons_scattering": 9, "tunnelling_percent_of_conductivity": 3}, "structure": {"cell": {"a": 4.55, "c": 11.216}, "sites": [["Sr", "1a", 0, 0, 0], ["Sr", "2d", "1/3", "2/3", 0.3537], ["Te", "2d", "1/3", "2/3", 0.8233], ["S", "1b", 0, 0, 0.5]], "relaxed_in": "r²SCAN+rVV10", "starting_structure": "a calculated one from the Open Quantum Materials Database"}, "ground_state": {"method": "r²SCAN+rVV10", "program": "dft", "energy_above_hull_meV_per_atom": 37, "magnetic_order": "none"}, "notes_on_the_results": {"notes": ["The conductivity would be 12% higher without four-phonon scattering, and 2% lower in the relaxation-time approximation.", "Our own correction for the longest sound waves, which phono3py's mesh samples poorly, gives 6% of the conductivity.", "The grains' walls are taken to scatter every phonon. The conductivity in grains includes 0.11 W/(m K) of tunnelling, which was calculated again with the walls' scattering added to the modes' widths. The values by axis within one grain include tunnelling.", "By the fitted force constants, the lowest optical mode at Γ is 69 cm⁻¹, moving the atoms mostly perpendicular to c, with 60% of its kinetic energy on Te and 40% on Sr (40% on Sr2); and the lowest mode of the waves that double the cell, at A, is 37 cm⁻¹, moving the atoms mostly perpendicular to c, with 59% of its kinetic energy on Te and 41% on Sr (27% on Sr1 and 14% on Sr2). Under 40 cm⁻¹ the fit can be off by tens of cm⁻¹, and can hide a weak instability. A mode can be low because its atoms are heavy, so these shares needn't show which atom is held most loosely.", "A separate calculation of its harmonic spectrum, by frozen waves, found no imaginary mode at its own wavevectors."]}, "run_times": {"this_property": ["Drawing of randomly displaced supercells: 1 s on 4 vCPUs (AMD EPYC).", "r²SCAN+rVV10 single point, 90 runs: from 7 s (30 atoms, 8 k-points) to 23 s (30 atoms, 20 k-points) on 16 vCPUs, summing to 15 min.", "r²SCAN+rVV10 single point, 38 runs: from 15 s (18 atoms, 16 k-points) to 21 s (24 atoms, 8 k-points) on 4 vCPUs (AMD EPYC), summing to 11 min.", "r²SCAN DFPT permittivity and Born charges with their ground state (6 atoms, 72 k-points, further k-points of its own for the field's response): 54 s on 4 vCPUs (AMD EPYC).", "phono3py and FourPhonon, phonon Boltzmann transport with three-phonon scattering and randomly sampled four-phonon processes, after a fit of force constants to given forces (6 atoms, 2,023 three-phonon q-points): 2.5 min on 16 vCPUs (AMD EPYC).", "Together these used 5.6 vCPU-hours."]}}